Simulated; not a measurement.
{"material": "amorphous SiO₂/largely crystalline HfO₂ with an oxide layer of 75% Sc and 25% Gd", "family": "dipole layers between amorphous silica and largely crystalline hafnia", "design": {"dopant": "Sc", "codopant": "Gd", "share": 25}, "added_cations_1e14_per_cm2": {"Gd": 1.81, "Sc": 5.44}, "method": "Learned potentials made this structure. NEP89 quenched the two films, and PET-MAD relaxed them, and then, with every mass set to 25 u, melted the middle of the stack at 5000 K, held it at 3200 K for 4.5 ps, cooled it to 1400 K in 9 ps and then to 100 K, and relaxed it. r²SCAN in VASP at 420 eV (PAW, Γ point, dipole correction) then relaxed it for up to 12 steps, towards 0.12 eV/Å. Atoms tagged 0 stayed where the potentials put them, and those tagged 2 moved as one body. A threshold shift is the vacuum step of a blank, which is the same stack with a layer of HfO₂, less this stack's. The learned potential is poor for open 4f shells, so it melted Y in place of Gd, and only the DFT relaxation tells the two apart. There Gd is trivalent, with its 4f electrons held in the core, so their levels are left out of the gap. Our DFT code has no PAW file of Eu, Gd or Yb with 4f in the core, so VASP calculated these cells. The undoped ones are our DFT code's.", "check_against_measurements": "This method missed its check: for six elements, differences between mean shifts were 0.32 V off, where 0.25 was allowed and predicting no change gives 0.44. That supports a large change's direction, and not its size. The other quantities are unchecked. Measured with Gd alone, in other stacks: about −0.35 V from a cap of unknown dose, though +0.11 V without the gate's silicon overlayer (Caraveo-Frescas et al., Applied Physics Letters, 2012). Measured with Sc alone, in other stacks: −0.05 V for a whole film of its oxide, with fixed charge taken out (Adachi et al., ECS Transactions 11(4), 157, 2007).", "limits": "There is no silicon channel, gate metal or fixed charge, and the layer was put at the interface by hand. The potentials have no explicit long-range electrostatics. PET-MAD's energies favour large dipoles more than r²SCAN's do, so it probably exaggerates differences between layers. The slab's free faces can set its gap. The melt's height is fixed by an assumed volume for each oxide, which the added thickness mostly repeats.", "note": "This is one small glass. Its step scatters from glass to glass by 0.6 to 1.2 V, depending on the layer, so only the mean of many is a prediction. A state's shares are of its weight inside VASP's PAW spheres, and another division would give other shares.", "zero_of_the_shifts": "The blank only adds HfO₂ to HfO₂, which should shift nothing, yet its vacuum step lies 0.26 ± 0.05 V from that of the stack with no layer, for an unknown cause. So the zero of these shifts is unsure by about that much, and those from the blank were mostly more negative than the measured ones.", "threshold_shift_of_all_cells_V": {"mean": -0.302, "standard_error": 0.073, "cells": 128, "mean_from_the_stack_with_no_layer": -0.037}, "r2SCAN": {"vacuum_step_hafnia_less_silica_eV": 0.522, "slab_gap_eV": 4.049, "highest_filled_state_shares": {"O": 0.93, "Si": 0.0, "Hf": 0.07, "Gd": 0.0, "Sc": 0.0}, "lowest_empty_state_shares": {"O": 0.54, "Si": 0.39, "Hf": 0.01, "Gd": 0.01, "Sc": 0.04}, "threshold_shift_V": -0.976, "largest_force_left_eV_per_angstrom": 0.086, "dopants": {"Gd": {"effective_coordination_number": 5.91, "oxygen_bond_angstrom": 2.319, "share_of_its_oxygens_on_Si": 0.45, "share_of_its_oxygens_on_Hf": 0.82}, "Sc": {"effective_coordination_number": 5.03, "oxygen_bond_angstrom": 2.093, "share_of_its_oxygens_on_Si": 0.36, "share_of_its_oxygens_on_Hf": 0.64}}, "Si_O_Si_bridges": 41, "oxygens_on_one_Si": 13, "O_O_bonds": 0}, "structure_from_the_learned_potentials": {"cell_angstrom": [10.5, 10.5, 29.0], "elements": "O O Si Si Si O O O Si O O Si O O Si O Si O Si Si O O O O O Si O Si O O O O Si O Si Si O O Si O O O O Si O O O O O O Si O O Si O O O O O O Si O Si O Si Si O O O Si Si O O O O O O O Hf O O Hf O Hf O Hf Hf O Hf O Hf Hf O O Hf O O O Hf O O O O O O Hf O O Hf O O Hf O O Hf O Hf O Hf O Hf Hf Hf O Hf O Hf O O O Hf O O O O O O O O O Hf O O Hf Gd Sc Sc Gd O O O O O Sc O Sc O O O Sc O O Sc O", "tags": "11100011100110011011101000011110000000100010011110101111001111101011100022111121112122111221121122212221122111211111211112212211121212112211111211111111111111111111", "positions_angstrom": [[8.757, 10.088, 11.112], [10.207, 1.373, 9.852], [0.786, 7.522, 12.479], [5.177, 0.056, 6.981], [10.236, 8.836, 7.367], [8.065, 0.122, 8.68], [0.904, 5.913, 12.835], [3.307, 10.21, 10.152], [10.324, 4.673, 12.549], [1.141, 4.42, 7.761], [4.697, 5.555, 5.801], [3.595, 5.893, 14.882], [9.37, 5.238, 11.342], [2.021, 5.082, 5.396], [1.091, 3.98, 6.194], [2.035, 8.185, 11.651], [6.163, 8.612, 11.797], [6.965, 6.523, 6.944], [9.503, 10.414, 9.782], [4.662, 3.906, 9.373], [0.847, 6.144, 9.521], [5.476, 10.496, 8.544], [8.566, 6.734, 9.386], [4.266, 1.364, 6.582], [8.49, 2.088, 6.952], [3.159, 6.142, 5.926], [2.283, 10.496, 5.611], [6.608, 10.477, 9.658], [2.775, 4.51, 15.155], [2.07, 1.828, 10.723], [6.966, 5.015, 13.799], [9.384, 10.019, 6.571], [2.674, 8.983, 6.124], [4.204, 9.258, 6.702], [2.622, 1.268, 6.594], [8.585, 3.684, 6.608], [8.774, 4.814, 7.788], [2.877, 6.382, 7.514], [2.985, 1.217, 9.561], [6.706, 0.15, 6.375], [2.934, 7.616, 5.243], [1.292, 8.655, 6.956], [3.015, 10.274, 12.788], [8.154, 0.487, 7.102], [1.854, 2.555, 6.016], [0.0, 1.089, 12.414], [3.262, 4.776, 9.483], [6.599, 9.782, 12.848], [4.135, 2.34, 9.209], [9.471, 7.399, 7.174], [6.155, 2.496, 11.621], [7.084, 4.106, 6.017], [9.789, 4.144, 13.995], [0.54, 1.978, 11.179], [7.497, 2.516, 12.556], [6.595, 9.011, 10.281], [10.009, 3.853, 5.762], [5.543, 4.683, 8.164], [4.564, 8.498, 11.706], [10.12, 7.645, 11.35], [9.877, 6.409, 10.32], [6.679, 7.354, 14.934], [3.193, 9.295, 11.516], [2.164, 1.002, 8.154], [6.211, 6.39, 13.64], [2.068, 5.464, 8.577], [4.586, 6.125, 13.608], [6.568, 1.283, 10.539], [4.902, 1.96, 12.464], [8.352, 6.4, 7.807], [6.032, 5.204, 6.691], [10.206, 9.215, 8.948], [9.523, 3.493, 22.113], [2.017, 10.354, 21.494], [10.037, 2.06, 20.242], [8.401, 2.108, 16.642], [6.681, 7.178, 12.293], [4.374, 1.818, 17.189], [3.46, 8.754, 21.942], [7.683, 7.024, 18.36], [5.138, 4.383, 18.573], [6.322, 1.464, 16.819], [10.102, 8.838, 23.757], [5.781, 3.631, 20.335], [2.048, 1.759, 23.419], [3.229, 1.718, 21.756], [3.716, 8.541, 16.691], [5.229, 5.82, 20.842], [2.479, 0.999, 16.901], [4.277, 3.536, 21.909], [8.834, 1.575, 21.908], [0.622, 0.235, 19.796], [2.626, 5.179, 19.82], [6.958, 4.91, 22.653], [6.027, 0.309, 20.89], [0.583, 1.667, 15.552], [9.914, 7.188, 21.872], [7.36, 7.901, 23.684], [6.085, 6.774, 22.732], [3.464, 10.052, 17.852], [10.028, 10.329, 21.618], [1.653, 3.71, 21.619], [2.129, 8.806, 23.573], [6.706, 2.194, 18.666], [6.38, 0.986, 14.791], [0.774, 7.08, 23.332], [1.871, 6.969, 21.634], [2.108, 1.828, 19.972], [5.727, 7.522, 19.733], [0.112, 5.702, 19.612], [2.04, 5.185, 23.642], [4.564, 0.63, 13.925], [10.189, 3.667, 18.016], [0.762, 0.767, 17.896], [8.657, 2.451, 18.741], [6.648, 9.453, 19.519], [8.868, 5.397, 21.874], [3.059, 1.331, 14.917], [1.336, 3.663, 19.461], [7.968, 4.964, 16.594], [1.662, 7.146, 19.506], [3.171, 5.33, 21.933], [0.66, 3.542, 23.313], [5.211, 7.659, 17.767], [8.53, 8.697, 22.279], [10.044, 1.577, 23.601], [0.751, 7.798, 15.984], [8.116, 4.378, 19.703], [9.009, 0.353, 18.786], [7.527, 10.491, 22.277], [4.216, 3.835, 16.955], [10.064, 5.368, 23.654], [7.233, 10.053, 16.846], [5.544, 8.545, 21.495], [7.565, 7.126, 21.167], [4.786, 1.78, 20.265], [4.09, 6.921, 22.994], [4.456, 0.178, 22.18], [0.478, 8.742, 19.552], [3.565, 8.013, 20.04], [9.15, 5.542, 18.175], [7.118, 2.181, 21.14], [2.253, 3.281, 17.555], [0.836, 10.427, 23.207], [0.715, 3.893, 15.855], [6.487, 6.34, 16.72], [6.985, 9.47, 14.956], [1.173, 0.145, 14.027], [1.816, 9.629, 15.91], [9.707, 8.817, 16.772], [8.962, 10.422, 14.515], [5.947, 3.316, 15.926], [4.811, 9.441, 15.189], [8.395, 0.667, 12.774], [2.713, 7.217, 15.121], [8.248, 9.087, 18.266], [0.009, 5.995, 16.597], [2.094, 7.472, 17.574], [4.646, 5.745, 16.148], [7.703, 3.691, 14.932], [0.537, 3.487, 11.697], [0.501, 8.322, 13.866], [9.666, 0.47, 16.471], [5.674, 3.773, 10.663]]}, "structure_after_r2SCAN": {"cell_angstrom": [10.5, 10.5, 29.0], "elements": "O O Si Si Si O O O Si O O Si O O Si O Si O Si Si O O O O O Si O Si O O O O Si O Si Si O O Si O O O O Si O O O O O O Si O O Si O O O O O O Si O Si O Si Si O O O Si Si O O O O O O O Hf O O Hf O Hf O Hf Hf O Hf O Hf Hf O O Hf O O O Hf O O O O O O Hf O O Hf O O Hf O O Hf O Hf O Hf O Hf Hf Hf O Hf O Hf O O O Hf O O O O O O O O O Hf O O Hf Gd Sc Sc Gd O O O O O Sc O Sc O O O Sc O O Sc O", "tags": "11100011100110011011101000011110000000100010011110101111001111101011100022111121112122111221121122212221122111211111211112212211121212112211111211111111111111111111", "positions_angstrom": [[8.797, 10.145, 11.131], [10.215, 1.399, 9.78], [0.845, 7.599, 12.424], [5.177, 0.056, 6.981], [10.236, 8.836, 7.367], [8.065, 0.122, 8.68], [0.982, 5.983, 12.727], [3.38, 10.232, 10.117], [10.396, 4.744, 12.458], [1.141, 4.42, 7.761], [4.697, 5.555, 5.801], [3.728, 6.042, 14.784], [9.376, 5.322, 11.323], [2.021, 5.082, 5.396], [1.091, 3.98, 6.194], [2.077, 8.282, 11.593], [6.224, 8.675, 11.775], [6.965, 6.523, 6.944], [9.514, 10.43, 9.782], [4.662, 3.934, 9.372], [0.852, 6.188, 9.485], [5.476, 10.496, 8.544], [8.564, 6.77, 9.373], [4.266, 1.364, 6.582], [8.49, 2.088, 6.952], [3.159, 6.142, 5.926], [2.283, 10.496, 5.611], [6.619, 10.536, 9.646], [2.936, 4.64, 15.022], [2.074, 1.806, 10.713], [7.177, 5.137, 13.718], [9.384, 10.019, 6.571], [2.674, 8.983, 6.124], [4.204, 9.258, 6.702], [2.622, 1.268, 6.594], [8.585, 3.684, 6.608], [8.774, 4.814, 7.788], [2.877, 6.382, 7.514], [3.009, 1.228, 9.554], [6.706, 0.15, 6.375], [2.934, 7.616, 5.243], [1.292, 8.655, 6.956], [3.24, 10.297, 12.741], [8.154, 0.487, 7.102], [1.854, 2.555, 6.016], [0.0, 1.236, 12.368], [3.253, 4.784, 9.478], [6.556, 9.9, 12.808], [4.138, 2.369, 9.196], [9.471, 7.399, 7.174], [6.236, 2.599, 11.552], [7.084, 4.106, 6.017], [9.915, 4.202, 13.906], [0.534, 2.056, 11.096], [7.608, 2.644, 12.411], [6.668, 9.076, 10.267], [10.009, 3.853, 5.762], [5.543, 4.683, 8.164], [4.642, 8.431, 11.596], [10.16, 7.726, 11.308], [9.889, 6.479, 10.299], [6.817, 7.43, 14.952], [3.311, 9.305, 11.475], [2.164, 1.002, 8.154], [6.399, 6.499, 13.632], [2.068, 5.464, 8.577], [4.775, 6.239, 13.554], [6.598, 1.389, 10.444], [5.0, 2.058, 12.406], [8.352, 6.4, 7.807], [6.032, 5.204, 6.691], [10.206, 9.215, 8.948], [9.761, 3.737, 21.977], [2.255, 10.598, 21.358], [10.268, 2.304, 20.111], [8.583, 2.317, 16.523], [6.874, 7.315, 12.3], [4.553, 1.987, 17.045], [3.698, 8.998, 21.807], [7.864, 7.208, 18.272], [5.408, 4.657, 18.392], [6.508, 1.664, 16.711], [10.34, 9.082, 23.622], [6.031, 3.865, 20.182], [2.286, 2.003, 23.283], [3.467, 1.962, 21.62], [3.884, 8.666, 16.611], [5.462, 6.057, 20.709], [2.671, 1.13, 16.774], [4.515, 3.78, 21.773], [9.072, 1.819, 21.773], [0.857, 0.475, 19.688], [2.823, 5.405, 19.681], [7.196, 5.154, 22.518], [6.263, 0.535, 20.779], [0.753, 1.798, 15.43], [10.152, 7.432, 21.736], [7.598, 8.145, 23.548], [6.323, 7.018, 22.597], [3.636, 10.196, 17.736], [10.266, 10.573, 21.482], [1.891, 3.954, 21.484], [2.367, 9.05, 23.437], [6.888, 2.462, 18.496], [6.574, 1.133, 14.688], [1.012, 7.324, 23.197], [2.109, 7.214, 21.498], [2.338, 2.063, 19.847], [5.938, 7.759, 19.626], [0.296, 5.943, 19.51], [2.278, 5.429, 23.506], [4.75, 0.721, 13.856], [10.378, 3.88, 17.935], [0.968, 0.962, 17.783], [8.842, 2.678, 18.645], [6.848, 9.69, 19.395], [9.106, 5.642, 21.738], [3.22, 1.439, 14.797], [1.531, 3.877, 19.366], [8.174, 5.109, 16.542], [1.868, 7.363, 19.414], [3.409, 5.574, 21.798], [0.898, 3.786, 23.178], [5.398, 7.846, 17.681], [8.768, 8.941, 22.143], [10.282, 1.821, 23.465], [0.913, 7.967, 15.908], [8.301, 4.596, 19.59], [9.206, 0.59, 18.687], [7.765, 10.735, 22.141], [4.376, 4.002, 16.861], [10.302, 5.612, 23.518], [7.435, 10.268, 16.775], [5.782, 8.79, 21.36], [7.803, 7.383, 21.042], [5.037, 2.026, 20.143], [4.328, 7.165, 22.858], [4.694, 0.422, 22.045], [0.729, 8.986, 19.444], [3.781, 8.242, 19.927], [9.355, 5.756, 18.066], [7.393, 2.403, 20.916], [2.444, 3.475, 17.464], [1.074, 10.671, 23.071], [0.878, 4.033, 15.766], [6.583, 6.367, 16.763], [7.133, 9.549, 14.948], [1.335, 0.268, 13.903], [1.983, 9.771, 15.813], [9.901, 8.997, 16.707], [9.08, 10.507, 14.463], [6.11, 3.521, 15.837], [4.991, 9.58, 15.154], [8.43, 0.792, 12.778], [2.846, 7.374, 14.989], [8.466, 9.284, 18.2], [0.17, 6.18, 16.488], [2.264, 7.633, 17.469], [4.716, 5.932, 16.101], [7.91, 3.843, 14.904], [0.573, 3.594, 11.521], [0.592, 8.399, 13.811], [9.826, 0.646, 16.382], [5.702, 3.865, 10.624]]}, "run_times": ["melt and quench of 2 cells with the learned potential PET-MAD, 64 runs (164 atoms): 2,049 to 6,253 s each on 4 vCPUs (AMD EPYC, Intel Xeon).", "r²SCAN relaxation in VASP, 128 runs (164 atoms): 1,185 to 4,456 s each on 16 vCPUs (AMD EPYC, Intel Xeon).", "HSE06 single point in VASP, 4 runs (164 atoms): 1,251 to 1,996 s each on 16 vCPUs (AMD EPYC, Intel Xeon)."]}